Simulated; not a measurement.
{"formula": "TiIr2Pd", "space_group": "P4/mmm", "property": "optical response and colour of a metal", "method": {"name": "r²SCAN", "program": "dft", "known_error": "In our tests on 21 metals, its reflectance near 633 nm missed the measured one by 4 percentage points in the median, but by 19 to 28 in copper, TiN and AuAl₂, and in an earlier test by 38 in VN."}, "notes": ["The spectrum is that of independent particles, without local fields or spin–orbit coupling. The free electrons' damping isn't calculated, but taken as 0.1 eV. The transitions between bands are smeared by 0.1 eV, and their lifetimes, which would smooth peaks and dips, are left out.", "A reflectance is a flat surface's at normal incidence, and the colour is that of its mirror reflection in daylight. They and ε are means over polarisations. The film is free-standing and has that mean ε, and the sunlight is AM1.5G. The sphere is far smaller than the wavelength, and a value for a range is a mean over photon energy.", "The lowest plasmon is taken as the first energy at which ε₁ rises through zero with an ε₂ under 2, or under 5 if that zero is sharp. The strongest peak of energy loss can lie far higher. Over 8 eV ε₁ often grazes zero, so the plasmon can be many eV wide, and another zero could have counted. Its energy hasn't been tested against measurement."], "values": {"unscreened_plasma_energy_of_free_electrons_eV": 5.45, "least_unscreened_plasma_energy_over_polarisations_eV": 4.81, "polarisation_of_plasmon_and_onset": "across c", "lowest_plasmon_eV": 11.9, "interband_onset_eV": null, "reflectance_percent": {"450 nm": 68, "550 nm": 65, "633 nm": 64, "650 nm": 64}, "permittivity_at_633_nm": {"ε1": 12, "ε2": 48}, "interband_ε2": {"0.5 eV": 23, "0.75 eV": 31, "1 eV": 35, "1.25 eV": 27, "1.5 eV": 36, "2 eV": 47, "3 eV": 32, "5 eV": 7.3}, "colour_CIELAB": {"L*": 85, "a*": 0, "b*": -2, "C*": 2}, "sunlight_absorbed_by_an_opaque_piece_percent": 36, "daylight_through_a_10_nm_film_percent": 7, "width_of_hyperbolic_range_eV": 0.0, "absorption_of_a_small_sphere_in_water_um2_per_um3": {"400 to 700 nm": 6.0, "700 to 1350 nm": 2.9}, "mean_interband_ε2_from_800_to_2500_nm": 31}, "structure": {"cell": {"a": 3.892, "c": 3.792}, "sites": [["Ti", "1a", 0, 0, 0], ["Ir", "2e", 0, 0.5, 0.5], ["Pd", "1c", 0.5, 0.5, 0]], "relaxed_in": "r²SCAN", "starting_structure": "a calculated one from the Alexandria database"}, "ground_state": {"method": "r²SCAN", "program": "dft", "energy_above_hull_meV_per_atom": 81, "magnetic_order": "none"}, "notes_on_the_results": {"notes": ["The free electrons' plasma energy is 5.45 eV (5.7 across c and 4.8 along c). The plasmon is given for light polarised across c, where the crystal conducts best. That polarisation's ε₁ first rises through zero at 1.11 eV, but with an ε₂ of 37 that is too damped to count as a plasmon. The lowest zero that is sharp, or has little loss, is the plasmon at 11.90 eV.", "Up to 8 eV, the mean ε₂ of the transitions between bands has local peaks of 36 at 0.9 eV and 49 at 1.9 eV. For light polarised across c, the ε₂ of the transitions between bands is already over 1 at 0.3 eV, the lowest energy that is looked at, so no onset is given. A clear window, in which it stays under 1 just above the plasmon, is looked for only where the plasmon lies under 5 eV.", "At 633 nm, depending on the polarisation, it reflects 62% across c and 68% along c, a contrast of 7 points by the unrounded values.", "The absorption of a small sphere of it in water has no strong, clear peak between 0.5 and 5 eV, but rises to 57 μm² per μm³ by 5 eV. The sphere's plasmon needs ε₁ near −3.5 and a small ε₂.", "From 0.68 eV to 1.10 eV, ε₁ is negative for one polarisation and positive for another. But to count as hyperbolic it has to be larger in size than ε₂ in both, and no such range is 0.05 eV wide. Within that stretch it comes nearest at 0.71 eV, where ε is −9.5 + 43i across c and 5.0 + 23i along c."]}, "run_times": {"this_property": ["r²SCAN single point with independent-particle optics (4 atoms, 1,008 k-points, 252-point k-mesh for the optics, 72 bands, k·p interpolation between the k-points): 58 s on 4 vCPUs (Intel Xeon)."]}}